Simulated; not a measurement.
{"formula": "LiNiF4", "space_group": "C2/m", "property": "electric field gradients and quadrupole couplings", "method": {"name": "r²SCAN+U (U = 2.4 eV on Ni)", "program": "our DFT code", "known_error": "In our tests on 74 crystals, none a known magnet or with a U, 83 quadrupole couplings lay typically 10% from the measured ones, but small ones can be far off, and in four salts with nearly degenerate d orbitals Fe's Mössbauer splittings were mostly 1.6 to 3 times too large."}, "notes": ["The gradients are for atoms at rest. Vzz is the tensor's principal value of largest size. A coupling is the size of eQVzz/h, for the isotope's tabulated quadrupole moment Q (Stone, IAEA, INDC(NDS)-0833, 2021). A site's number counts its element's sites in the structure's order.", "The gradient at Ni is less sure than the known error says. In our repeats of gradients over 0.3 × 10²¹ V/m² that passed our other checks, our DFT code's and VASP's sizes differed by over a quarter at 17 of 48 sites of Ni and 12 of 44 of Ir, against 4% of all others.", "The gradients are those of the magnetic state, whose order, uneven filling of the orbitals or slight distortion can give a site a gradient or an asymmetry that the structure's symmetry forbids. Where it makes a site's atoms differ, the largest is given. An NQR line leaves out the hyperfine field of that order, which would split it.", "The remaining notes are on the crystal's structure and ground state.", "In our tests on five chlorides and bromides, the gap in r²SCAN with a U was up to 1.5 eV too narrow. We have tested no fluoride, whose gap may be several eV too narrow.", "r²SCAN+U can choose the wrong magnetic order, or give one to a crystal that really has none."], "caution": "Some of these results are doubtful; see the notes after them.", "structure": {"cell": {"a": 6.612, "b": 6.144, "c": 2.981, "beta": 92.84}, "sites": [["Li", "2a", 0, 0, 0], ["Ni", "2d", 0, 0.5, 0.5], ["F", "4h", 0, 0.2098, 0.5], ["F", "4i", 0.3124, 0, 0.0219]], "relaxed_in": "r²SCAN+U (U = 2.4 eV on Ni)", "starting_structure": "a calculated one, made by putting other elements into a structure from the Materials Project or the Crystallography Open Database and relaxing it with the learned potential PET-OMat"}, "values": {"sites": {"Li": {"Vzz_1e21_V_per_m2": -0.045, "asymmetry": 0.47, "Vzz_axis": "along b", "isotope": "7Li", "quadrupole_coupling_size_MHz": 0.044, "highest_NQR_line_MHz": 0.023}, "Ni": {"Vzz_1e21_V_per_m2": -7.57, "asymmetry": 0.3, "isotope": "61Ni", "quadrupole_coupling_size_MHz": 29.6, "highest_NQR_line_MHz": 15.0}, "F1": {"Vzz_1e21_V_per_m2": 18.6, "asymmetry": 0.16}, "F2": {"Vzz_1e21_V_per_m2": 13.1, "asymmetry": 0.99}}}, "ground_state": {"method": "r²SCAN+U", "program": "our DFT code", "energy_above_hull_meV_per_atom": 8, "magnetic_order": "antiferromagnetic"}, "notes_on_the_results": {"notes": ["Where the asymmetry is near 1, Vzz's sign and axis say little.", "The remaining notes are on the crystal's structure and ground state.", "The electrons with a U may settle in several states, and this is the lowest that a search found in this cell."]}, "run_times": {"this_property": ["Our DFT code, r²SCAN+U single point with electric field gradients (12 atoms, 7×7×7 k-mesh, spin-polarised): 14 s on 16 vCPUs (AMD EPYC)."]}}